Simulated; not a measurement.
{"formula": "Cs2CuCl4", "space_group": "Pnma", "property": "sound speeds, the Debye temperature, and rough estimates of the thermal conductivity", "method": {"name": "Christoffel's equation for sound, starting from the crystal as relaxed in MS2", "program": "VASP 6.6.1", "in_general": "The elastic constants, from strained cells in the ground state's own method, give the speeds and the Debye temperature. Cahill's model gives the conductivity of a glass, and Slack's formula a rough one for the crystal, with no scattering calculated and the anharmonicity guessed from Poisson's ratio. In our test on 51 measured crystals, with r²SCAN's elastic constants, Slack's was typically off by a factor of 2.6, either way. The ground state's own program gives the stresses. Our own scripts fit the elastic constants to them, and apply the published formulas."}, "values": {"longitudinal_sound_speed_of_a_polycrystal_in_km/s": null, "shear_sound_speed_of_a_polycrystal_in_km/s": null, "Debye_mean_of_the_sound_speeds_in_km/s": null, "highest_sound_speed_in_any_direction_in_km/s": null, "lowest_sound_speed_in_any_direction_in_km/s": null, "acoustic_impedance_of_a_polycrystal_in_MRayl": null, "Debye_temperature_from_the_elastic_constants_in_K": null, "least_lattice_thermal_conductivity_at_300_K_by_Cahill's_model_in_W/(m_K)": null, "lattice_thermal_conductivity_at_300_K_by_Slack's_formula_in_W/(m_K)": null}, "structure": {"cell": {"a": 9.861, "b": 7.673, "c": 12.406}, "sites": [["Cs", "4c", 0.01, 0.25, 0.1726], ["Cs", "4c", 0.1321, 0.25, 0.6023], ["Cu", "4c", 0.2311, 0.25, 0.9173], ["Cl", "4c", 0.0077, 0.25, 0.8768], ["Cl", "4c", 0.3467, 0.25, 0.0743], ["Cl", "8d", 0.2106, 0.0149, 0.3589]], "relaxed_in": "MS2", "starting_structure": "a measured one from the Crystallography Open Database"}, "notes_on_the_results": {"notes": ["Sound, from the elastic constants by VASP's MS2: there are no speeds to give.", "Elastic constants in GPa (atoms relaxed under strains of about 1%, x along a and y in the plane of a and b): C₁₁ = 20.4, C₁₂ = 6.5, C₁₃ = 10.3, C₂₂ = 22.1, C₂₃ = 7.9, C₃₃ = 20.9, C₄₄ = −0.4, C₅₅ = 5.4, C₆₆ = 3.3.", "No moduli are given, since the strain ε₄ costs too little to tell whether the crystal is mechanically stable."]}, "run_times": {"this_calculation": ["The learned potential PET-OMat, finite-difference Hessian to precondition DFT's relaxation, 7 runs (28 atoms): 13 to 14 s each on 4 vCPUs (AMD EPYC), summing to 96 s.", "VASP, MS2 relaxation in a fixed cell for the elastic constants, 7 runs (28 atoms, 24 k-points, spin-polarised): from 26 min (2 steps) to 99 min (4 steps) on 32 vCPUs, summing to 7.4 h.", "Together these used 238 vCPU-hours."]}}